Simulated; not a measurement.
{"formula": "Ba4Rh3O10", "space_group": "P2_1/c", "property": "relaxed structure and formation energy", "method": {"name": "r²SCAN", "program": "dft", "known_error": "On oxides and halides in our tests, it missed measured formation enthalpies by 0.07 eV per atom and volumes by 1% on average. Its competing phases and elements may have used any of our builds. Put on one zero, their energies agreed within 0.13 meV per atom in nine of ten, but about one magnetic run in fifty ended in another state."}, "notes": ["A learned potential took the relaxation's first steps, and DFT finished it. No distortion of lower symmetry was looked for, except any that an order of spins or orbitals brings, so the crystal may be unstable against one.", "The hull is built from a list of measured and predicted phases of these elements, in the same method. Most of those were relaxed by a learned potential and then loosely by DFT, which in a few left the potential's cell as it was.", "In our tests the cohesive energies of 22 transition metals missed by 0.4 eV per atom on average, and a compound carries its elements' errors in proportion.", "A label such as Ba1 counts that element's sites, in the structure's order.", "The formation energy is relative to bcc Ba, fcc Rh and O₂ molecules.", "Our list of phases has no other structure of this formula, so none was compared.", "Without a U, r²SCAN can turn an insulating oxide or halide with moments into a metal.", "The calculation leaves out spin–orbit coupling, which is strong on Rh, and can change or remove the moments, and with them the order and any gap.", "r²SCAN can give a metal moments that are too large, or that the real one lacks, and can choose the wrong order."], "caution": "Some of these results are doubtful; see the notes after them.", "structure": {"cell": {"a": 7.256, "b": 13.183, "c": 5.74, "beta": 112.28}, "sites": [["Ba", "4e", 0.0713, 0.1392, 0.5246], ["Ba", "4e", 0.4763, 0.1052, 0.2296], ["Rh", "2a", 0, 0, 0], ["Rh", "4e", 0.2544, 0.6518, 0.6458], ["O", "4e", 0.0624, 0.1505, 0.0088], ["O", "4e", 0.2169, 0.5441, 0.3795], ["O", "4e", 0.2114, 0.5301, 0.8349], ["O", "4e", 0.2552, 0.7285, 0.9499], ["O", "4e", 0.4599, 0.1408, 0.7179]], "relaxed_in": "r²SCAN", "before_relaxation": {"source": "a guess, made by putting other elements into another crystal's structure, and relaxing or resizing it with learned potentials", "space_group": "P2_1/c", "cell": {"a": 7.23, "b": 13.079, "c": 5.754, "beta": 112.85}, "sites": [["Ba", "4e", 0.0781, 0.1392, 0.5322], ["Ba", "4e", 0.4822, 0.1112, 0.238], ["Rh", "2a", 0, 0, 0], ["Rh", "4e", 0.2448, 0.6503, 0.6336], ["O", "4e", 0.0737, 0.15, 0.0232], ["O", "4e", 0.2134, 0.5408, 0.3738], ["O", "4e", 0.2184, 0.5284, 0.8372], ["O", "4e", 0.2348, 0.7326, 0.9178], ["O", "4e", 0.4661, 0.1486, 0.7312]]}}, "values": {"formation_energy_eV_per_atom": -2.0, "energy_above_hull_meV_per_atom": 0, "cohesive_energy_eV_per_atom": 5.11, "band_gap_eV": 0.0, "states_at_fermi_level_per_eV_per_atom": 0.26, "unenhanced_sommerfeld_coefficient_mJ_per_K2_per_mol_of_atoms": 0.6, "density_g_per_cm3": 6.65, "volume_Å3_per_atom": 14.94, "magnetic_order": "ferromagnetic", "kind_of_order_is_decided_in_this_method": false, "net_moment_μB_per_formula_unit": 3.0, "dimensions_of_bonding": 3, "is_polar": false, "nearest_neighbours_Å": {"Rh–O": 1.92, "Ba–O": 2.61}, "neighbours": {"Ba1": "9 O at 2.61 to 3.08 Å [1 more O at 3.34 Å]", "Ba2": "11 O at 2.66 to 3.35 Å", "Rh1 and Rh2": "6 O at 1.92 to 2.13 Å [RhO₆ octahedron, uneven bonds, angles 81 to 99°]", "O1, O2 and O3": "2 Rh at 1.99 to 2.13 Å (79 to 82° apart) and 4 Ba at 2.66 to 3.08 Å", "O4": "2 Rh at 1.94 and 2.02 Å (156° apart) and 2 Ba at 2.67 and 2.70 Å", "O5": "1 Rh at 1.92 Å and 5 Ba at 2.61 to 3.35 Å"}, "shortest_distances_of_other_pairs_Å": {"Rh–Rh": 2.63, "Ba–Rh": 3.39, "Ba–Ba": 3.79}, "lowest_mixture_of_other_formulas": [{"formula": "Ba6Rh5O16", "space_group": "Cmce", "share_of_atoms": 0.855, "formation_energy_eV_per_atom": -1.955, "structure_is_by_analogy": true}, {"formula": "Ba5Rh2O9", "space_group": "P321", "share_of_atoms": 0.145, "formation_energy_eV_per_atom": -2.247, "structure_is_by_analogy": true}], "energy_above_that_mixture_meV_per_atom": -3}, "notes_on_the_results": {"notes": ["The states at the Fermi level are averaged over about 0.1 eV. Its bands overlap so little that this average may be what gives it most of them, so they and the Sommerfeld coefficient are only rough.", "Through its 9 O, Ba1 shares faces with 5 Ba and 3 Rh, edges with 3 Ba and 2 Rh, and corners with 5 Ba and 4 Rh. Through its 11 O, Ba2 shares faces with 8 Ba and 5 Rh, an edge with 1 Ba, and corners with 7 Ba and 3 Rh. Through its 6 O, Rh1 shares faces with 6 Ba and 2 Rh, and corners with 6 Ba. Through its 6 O, Rh2 shares faces with 5 Ba and 1 Rh, edges with 2 Ba, and corners with 4 Ba and 2 Rh (Rh–O–Rh 156°).", "The relaxed crystal is itself among the listed phases, one built by analogy with a form of Ba₄Ir₃O₁₀.", "The magnetic order is undecided, since the lowest states are too close to rank with confidence.", "Any gap is under 0.05 eV, as the valence and conduction bands touch or nearly do."]}, "run_times": {"relaxation_and_ground_state": ["The learned potential PET-MAD, first guess at the structure, which DFT may not use (34 atoms): 14 s on 4 vCPUs (AMD EPYC).", "r²SCAN single point, 30 runs: from 12 s (34 atoms, 60 k-points, light settings) to 4.2 min (34 atoms, 192 k-points, spin-polarised) on 16 vCPUs (AMD EPYC), summing to 30 min.", "r²SCAN relaxation, 5 runs (spin-polarised): from 65 s (68 atoms, 20 k-points, 7 steps) to 3.8 min (34 atoms, 80 k-points, 8 steps) on 16 vCPUs (AMD EPYC), summing to 9.8 min.", "r²SCAN single point, 3 runs (68 atoms, spin-polarised, light settings): from 1.7 min (40 k-points) to 5.8 min (36 k-points) on 16 vCPUs (AMD EPYC), summing to 9.3 min.", "r²SCAN single point with band energies, 3 runs (34 atoms, 192 k-points, spin-polarised): from 87 s (bands at 52 k-points) to 2.7 min (bands at 164 k-points) on 16 vCPUs (AMD EPYC), summing to 6.0 min.", "Together these used 15 vCPU-hours."]}}